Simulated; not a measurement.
{"formula": "CrI3", "space_group": "R-3", "property": "magnetocrystalline anisotropy and orbital moments", "method": {"name": "r²SCAN with spin–orbit coupling, in the projected form, by second variation", "program": "dft", "known_error": "On insulators with first-row d³ or high-spin d⁵ ions in our tests, it missed the measured anisotropy by up to 0.35 meV per magnetic atom. On eight of those in the DFT code, second variation missed by up to 0.13 meV, which was half of that crystal's measured value, and gave the wrong sign for one with a tiny anisotropy. r²SCAN has no unique form for spins that can tilt. On 60 random magnets with small cells, in the DFT code but with older PAW data and coarser k-meshes, the spin–orbit part in its multicollinear form, which we trust less, differed from the projected form's by a median of 21%, and had the other sign for 6. In the projected form, second variation came within 10% of self-consistent runs for 56 of the 58 of those that had both."}, "notes": ["The anisotropy field is 2K/M, the magnetic hardness is √(K/μ₀M²), and the bound on the energy product is for a coercivity as large as that field.", "None of the insulators with first-row d³ or high-spin d⁵ ions that we set against measurement had a measured anisotropy over 0.3 meV per magnetic atom. Where the calculated one was larger, PBE and r²SCAN have differed by as much as a factor of two or three.", "The anisotropy is for 0 K, and includes the dipolar energy. We haven't tested the orbital moments against measurements.", "The remaining notes are on the crystal's structure and ground state.", "In our tests on five chlorides and bromides, the gap in r²SCAN with a U was up to 1.5 eV too narrow.", "With spin–orbit coupling a gap in r²SCAN+U+rVV10 is usually too narrow, so it needn't be nearer the real one than the gap without.", "r²SCAN+U+rVV10 can choose the wrong magnetic order, or give one to a crystal that really has none."], "caution": "Some of these results are doubtful; see the notes after them.", "structure": {"cell": {"a": 6.914, "c": 19.917}, "sites": [["Cr", "6c", 0, 0, 0.1663], ["I", "18f", 0.0014, 0.3518, 0.4212]], "relaxed_in": "r²SCAN+U+rVV10 (U = 1 eV on Cr)", "starting_structure": "a calculated one from the Open Quantum Materials Database"}, "values": {"anisotropy_constant_MJ_per_m3": 0.4, "anisotropy_energy_meV_per_magnetic_atom": 0.34, "easy_axis": "c", "direction_is_clear_of_the_known_error": false, "anisotropy_field_T": 3.9, "magnetic_hardness_parameter": 2.78, "bound_on_the_energy_product_kJ_per_m3": 13, "spin_magnetisation_T": 0.25, "orbital_moments_μB": {"spins along c": {"Cr": 0.058, "I": 0.021}, "spins along a": {"Cr": 0.054, "I": 0.021}}}, "measured": ["Measured on CrI3 (P3112): magnetic anisotropy constant 0.31 MJ/m³ (1.5 K, K1).", "Measured: saturation magnetisation 0.269 T (BiI3 type)."], "ground_state": {"method": "r²SCAN+U+rVV10", "program": "dft", "energy_above_hull_meV_per_atom": 0, "magnetic_order": "ferromagnetic"}, "notes_on_the_results": {"notes": ["Spin–orbit coupling is added to the collinear state by second variation. In r²SCAN the spin moments within atomic spheres are Cr 3.07, I −0.07 μB. This calculation leaves out the U, so its moments and gap differ from the ground state's. Without spin–orbit coupling, and on a rough k-mesh, the gap is about 1.3 eV.", "The easy axis comes out as c. Spins at right angles to it, along a, cost 0.341 meV per magnetic atom more, so K = 0.398 MJ/m³, to within about 0.003 from the k-points and their smearing. In our tests on insulators semilocal functionals have missed by as much as this K, so which direction is easiest is in some doubt.", "In meV per magnetic atom, the energy along a less that along c is made of +0.360 from spin–orbit coupling in second variation and −0.018 from the dipolar fields between the atoms (without a sample's shape). Half the change in each element's spin–orbit energy is Cr +0.038, I +0.285. That splits what two elements cause together equally between them, and would add up to the first part if second order were exact.", "Orbital moments are means over a site's atoms, projected on orthogonalised (Löwdin) atomic orbitals, in second variation, and positive where parallel to the atom's spin.", "The dipolar part is summed over the spin density of the run without spin–orbit coupling. It leaves out each atom's field on itself, taking an atom to be all the points that lie nearest to it.", "In its projected form, r²SCAN sees the spin density only along the direction that is being tested, so a tilt of the spins away from that direction has no exchange field.", "The finest k-mesh has 400 points, with a smearing of 0.05 eV. The directions are compared by their free energies at that smearing. The PAW data and the cutoff, of 528 eV, are the defaults of the DFT code."]}, "run_times": {"this_property": ["r²SCAN single point (8 atoms, 50 k-points, spin-polarised): 22 s on 4 vCPUs (Intel Xeon).", "NumPy and SciPy, dipolar sum over the spin density: 13 s on 4 vCPUs (Intel Xeon).", "r²SCAN single point with force-theorem magnetic anisotropy, continued from the converged state, 2 runs (8 atoms, 50 k-points, spin-polarised): 96 s and 3.4 min (400-point k-mesh for the non-self-consistent bands) on 4 vCPUs (Intel Xeon).", "Together these used 22 vCPU-minutes."]}}